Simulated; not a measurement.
{"film": "NbSi2", "face": "NbSi₂(10-12)", "precursor": "NbH3Cp2", "co_reactants": ["SiH4"], "abbreviations": {"CpH": "cyclopentadiene, C5H6", "Cp": "cyclopentadienyl, C5H5"}, "about": "A calculated cycle of thermal atomic layer deposition (ALD), in growth on one face of the film itself, so it says nothing of nucleation on another material. Its values are calculated, and use a measurement only where they say so. The precursor and the process may never have been tried, and volatility wasn't calculated. * marks an adsorbed species, (g) a gas and (s) a solid. Formulas show which atoms are joined, and no multiple bonds.", "caveat": "In rev-vdW-DF2's tests of this slab with Cl, CO and an adatom, a finer k-mesh than the energies' moved an energy of adsorption by up to 0.006 eV (0.5%), a wider cell (where the site was the same) by 0.01 eV (1.0%), and more held layers by 0.03 eV (2.5%), where the percentages are of those energies' mean size.", "series": ["Thermal ALD on NbSi₂(10-12) with SiH4, in which the metal's precursor changes", "Thermal ALD on NbSi₂(10-12) from NbH3Cp2, in which the co-reactant changes", "Thermal ALD from NbH3Cp2 and SiH4, in which the film or its face changes"], "conditions": "NbH3Cp2 at 10 Pa for 2 s, then SiH4 at 100 Pa for 10 s, each followed by 5 s in vacuum.", "method": {"slab": "The slab was cut from the crystal at rev-vdW-DF2's lattice (a = 4.810, c = 6.607 Å), and is 7.6 Å thick, with its lowest 52% of atoms held and Si outermost. In rev-vdW-DF2 it had the lowest surface energy, by only 1 to 3%, of 24 endings of 6 low-index faces that aren't polar, each in its smallest cell, at chemical potentials midway between those of the film's equilibria with its two neighbouring solids.", "dft": "Plane-wave PAW DFT in our DFT code. Each adsorbed fragment and each step was calculated alone on a slab about 11 to 14 Å wide. Learned potentials proposed poses and paths, and rev-vdW-DF2 gave the structures and the adsorbates' harmonic vibrations. r²SCAN+rVV10, optB88-vdW and RPBE are single points on those. optB88-vdW is close kin to rev-vdW-DF2, so their agreement shows little. RPBE has no dispersion, and can leave a molecule unbound on those structures, which acts as a false barrier to its landing, so its kinetics means little for bulky precursors.", "network": "The steps were listed by rule: the loss of each ligand, the scissions of small fragments, chosen transfers of H and of ligands, and the ways to volatile products. A step outside that list may be faster. A metal complex or silane that any of our cycles doses is taken only in the pose in which it lands, even where a step makes it on the face. Some have a form that is lower by 0.2 to about 2 eV, so such a step can be far too slow. A larger ligand breaks down only by the one or two routes that a rough search with the learned potential PET-MAD found easiest, and takes H in one order. That choice matters: for one Ru precursor, adding other cycles' carbon fragments cut the growth 7 to 600 times, and the precursor's own deposition thousands of times.", "rates": "Harmonic transition-state theory, on the adsorbates' own modes less a saddle's lowest, with those under 50 cm⁻¹ raised to that, and ideal gases with their full entropy. There's no tunnelling, and equivalent paths count once. Diffusion and a molecule's landing in its adsorbed state are assumed to have no barrier. An atom joins or leaves a solid, with no barrier, as a bare adatom. On a flat face a lone one usually lies well above the solid, so the last ligand may leave more easily at a real step or island. A metal atom can also do so with one of the face's O, as at a kink, and in a further run with one halogen. Either can give etching, which may or may not be real. Where DFT's layers of a compound film's own elements, or of Al or Zn, gather into islands, atoms also pass straight between those and the solids, which can speed etching as well as growth, though a step's values are a lone adatom's. Other atoms first have to leave theirs.", "simulation": "Our own mean-field rate equations, with 15 sites a nm² and nothing fitted to measurements, ran from the clean face for up to 100 cycles. Residues can go on building up for thousands, so even a growth that isn't marked as still changing may later fall, or stop. By-products never return, one with a metal, Si or B but no C or H leaves no faster than its vapour pressure in that functional allows (where it isn't also a reactant, and the calculated solids and 100 Pa of O2 can make it up; RPBE's is often many powers of ten above the others', and can give false etching), and the face keeps its structure. In a cycle, residues stay on top and block the face, and a solid that their chemical potentials favour is only noted. The precursor was also run by itself, on the steps that all its cycles on this face share, and once more with its metal's carbides, nitrides, oxides and phosphides free to grow and one atomic layer of the film within reach. Any carbon of its own can also become graphite, with no barrier, in a third such run, and in no other. In those three its own O, and its N except on a nitride, are crowded as its other fragments are. No other solid has a surface of its own, so the model can miss the growth of an oxide that ends a real window. The cycles ended sooner only where they repeated exactly, or were very slow to integrate. Any others are marked as still changing if their deposit varied by over 5% plus 0.005 atoms a nm² in the last 30, unless they swing. A swing's mean can depend on the time steps. The metal and each calculated compound of the film's two elements can grow, with no barrier to nucleation or to mixing, though a bare metal atom reaches a compound only through its pure solid, and one atomic layer of the earlier film can react in each cycle, or in the whole of a reactant's run by itself. Many windows rest on that depth. Si or B that nothing takes up stays adsorbed, so its dose limits itself by assumption. Bare foreign adatoms that are under 1e-20 a site name no solid, unless the face also holds islands of them, or bare carbon chains.", "crowding": "A fragment's binding weakens as in DFT's layers of it, or of one with the same two or more atoms other than H, and steeply beyond the densest, which a small cell can make too sharp for a large ligand. Any other, and NH3, is raised by the layer's spreading pressure times its van der Waals footprint, and if it's volatile by at most its binding. Any attraction in DFT's layers is left out, unless single atoms gather into islands. A gas with a calculated vapour pressure counts as volatile above 1e-4 Pa, a sharp switch that can itself start or stop the growth. Only this cycle's own layers lend their curves, so another cycle on this face may crowd the same fragment differently. A molecule that may lie on top of the layer takes almost no room, so one that evaporates slowly can pile up past a layer. A metal complex's saddle is raised as its reactants are, and any other by the mean of its two sides. There are no hydrogen bonds between unlike species, so NH3 and H2O are hindered too much. In 5678 of our rev-vdW-DF2 calculations of a fragment or a saddle in a layer of another, made after this rule was chosen, the mean rise was 0.52 eV, and 0.80 eV by this rule, whose mean error was 0.50 eV (77% of the rises' mean size). 40% of those layers were of O, CO, Cl or F, and 75% on pure metals. A full layer can jam, since a step's products need their whole size in it, which can give a false lack of growth. Growth can be very sensitive to those sizes: making one residue 7% smaller cut one cycle's a hundredfold, and giving fragments that differ only in H their own sizes, in place of one, moved some onsets by over 200 K, in several functionals alike. The model also assumes that H crowds only H, that bare metal atoms crowd only each other, that a co-reactant's own O, N, halogen, Si, B, Al or Zn species crowd only each other (but for O beside a halide or oxide precursor), and that all the rest crowd each other. In DFT's layers those groups do crowd each other. The assumption stands in for a real layer's defects and for reactions on top of it, so the groups' amounts can add up to more than a real face holds. One further run has a single group. Where a layer was calculated in two cells, and its lone fragment binds more strongly in the wider one than in the narrower, that gain is left out, as is any smaller repulsion."}, "checks_against_measurements": ["This model missed our pass mark against published processes (70% of each outcome right, and temperatures within 50 K, better than guessing their median and 75% in order). So did an earlier version, whose cases guided its changes. It ran at its own doses, on flat faces, and is fitted to no case, but wasn't built blind to any. Growth counted, self-limited or not, at any temperature that the paper tried, unless one foreign solid stayed favoured. The figures are rev-vdW-DF2's. Its new cases are too few for a pass. Of 6 processes that grew the metal, it grew it in 3, but all of those are just old cases with one more dose. In 6 that grew an oxide or a nitride, it grew no metal, but nothing else either. For 7 precursors, its temperatures of decomposition were a mean 219 K from the published ones (42% of the absolute temperature; +162 K with its sign), or 120 K (23%; +40 K) if their carbon can become graphite, against 85 K for guessing their median. Many of the published ones are only upper bounds, and one is disputed. On the old cases, which are no test of the changes, it grew the metal in 19 of the 24 that did (RPBE in 4, and rev-vdW-DF2 in 2 if every adsorbate crowds every other), and wrongly in 3 of the 11 that didn't. It was off by 78 K (16%; +58 K) in 18 lowest reported temperatures of growth, against 47 K for guessing, and by 267 K (50%; +255 K) in 8 of decomposition, or 126 K (24%; +37 K) with graphite, against 86 K. Temperatures outside 50 to 650 °C count as those ends, and without graphite 9 of the 15 precursors didn't decompose below 650 °C. Most of the processes that grew the metal burn the ligands of Ru, Rh or Ir, and none confirms the model's growth from a chloride, or of a silicide or an aluminide.", "Against the tabulated enthalpies of 26 whole reactions of 12 precursors (halides, carbonyls and RuO₄), for each molecule of precursor, the mean absolute error was 1.57 eV (47% of the mean size) in rev-vdW-DF2, 1.59 (47%) in r²SCAN+rVV10, 1.94 (57%) in optB88-vdW and 1.76 (52%) in RPBE. Every one was too far uphill in every method, so the methods' spread doesn't show this error. VASP repeated three of them in all but RPBE, and was a further 0.05 to 0.36 eV uphill (2% to 13% of the error). In rev-vdW-DF2, 93 differences between them of over 0.3 eV (5.1 on average) were 15% off, and 95% had the right sign. So rev-vdW-DF2 missed our pass mark (0.5 eV and 15%). For 3 that burn two precursors' ligands, the mean absolute error was 5.53 eV (8.9% of the mean size) in rev-vdW-DF2, 4.46 (7.1%) in r²SCAN+rVV10, 5.67 (9.1%) in optB88-vdW and 4.88 (7.8%) in RPBE. So rev-vdW-DF2 missed our pass mark (the same).", "Against 15 barriers of small molecules on Ru, Rh, Ir and NiAl, derived from measurements (three are those of functionals that match molecular beams, one of them RPBE), the mean absolute error was 0.41 eV (46% of the mean size) in rev-vdW-DF2, 0.50 (55%) in r²SCAN+rVV10, 0.35 (39%) in optB88-vdW and 0.16 (18%) in RPBE. On average rev-vdW-DF2 put the 7 from the gas 0.56 eV (77%) too low, the 5 splittings on the surface 0.29 eV (31%) too low and the 3 recombinations 0.28 eV (22%) too high. In rev-vdW-DF2, 29 differences between them of over 0.2 eV (0.87 on average) were 58% off, and 86% had the right sign. So rev-vdW-DF2 missed our pass mark (0.2 eV and 25%, with differences under 50% off and 85% right in sign). RPBE met it. Trends between faces are barely tested. No measured case had a halogen, a precursor or a large ligand, or was on Mo or a silicide.", "Against 9 binding energies of H, O and small molecules on Ru, Rh and Ir, derived from measurements, the mean absolute error was 0.33 eV (29% of the mean size) in rev-vdW-DF2, 0.49 (43%) in r²SCAN+rVV10, 0.33 (29%) in optB88-vdW and 0.29 (25%) in RPBE. In rev-vdW-DF2, all of them were too strong. RPBE's error is mostly that of NH₃ and two alkanes, which it binds too weakly or not at all. In rev-vdW-DF2, 7 differences between them of over 0.2 eV (0.61 on average) were 25% off, and 100% had the right sign. So rev-vdW-DF2 missed our pass mark (0.2 eV and 25%, with differences under 50% off and 85% right in sign). Trends between faces are barely tested. No measured case had a halogen, a precursor or a large ligand, or was on Mo or a compound."], "this_network": {"fragments": 71, "steps": {"with a saddle": 92, "with no saddle on their lowest proposed path": 2, "with an estimated top": 5}, "layers": 12}, "how_steps_are_given": "Each functional's list is the reaction energy and the barrier (electronic, in eV), and log10 of the rate constant per second at 200, 300 and 400 °C. All are for the bare face, and count from reactants that lie apart, so crowding changes them. A rate is the constant times each reactant's coverage, and a landing's is for one site at its dose's pressure. The bonds and the prefactor are rev-vdW-DF2's, and the prefactor goes with the electronic barrier at 300 °C. The lists of fastest steps rank only scissions, chosen transfers and desorption, and not additions or most other reverse steps, which may be faster.", "cycle": {"simulation": "rev-vdW-DF2's at 400 °C", "outcome": "no growth of NbSi2, with solid SiC favoured", "route": "A closed route for one unit of film, which doesn't run at any useful rate. It's pieced together from the commonest steps in any of that simulation's cycles, with a preference for taking up a co-reactant and for ordinary by-products.", "net": {"reaction": "NbH3Cp2(g) + 4 SiH4(g) → NbSi2(s) + 2 cyclo[CH(SiH3)CHCHCHCH](g) + 13/2 H2(g)", "electronic energy, and free energy at 200, 300 and 400 °C with each gas at 1 bar, in eV": {"rev-vdW-DF2": [-0.85, -3.0, -3.42, -3.84], "r²SCAN+rVV10": [-0.55, -2.71, -3.12, -3.55], "optB88-vdW": [-0.46, -2.62, -3.03, -3.46], "RPBE": [-0.48, -2.63, -3.05, -3.47]}, "agreement": "The functionals agree on the sign at 300 °C, where they differ by up to 0.39 eV, or 12% of its mean size.", "by_other_methods": {"about": "Enthalpy at 298 K, partly from measurement. The gases and the solid's free atoms are in each method, in Gaussians, with rev-vdW-DF2's vibrations. The atoms condense by their elements' measured enthalpies of sublimation (CRC Handbook, 2000), and a compound forms from its elements in rev-vdW-DF2. It has no spin–orbit coupling, whose lowering of a heavy atom would put deposition further downhill. No rate or simulation uses it. Against the tabulated enthalpies of 12 reductions of gaseous halides and oxides by H₂, the mean absolute error was 0.46 eV (20% of the mean size) in ωB97M-V, 0.55 (23%) in ωB97M(2) and 0.35 (15%) in CCSD(T). So ωB97M-V missed our pass mark (0.5 eV and 15%). On the 26 reactions by which the slabs' methods were checked, the mean absolute error was 0.72 eV (21% of the mean size) in ωB97M-V, 0.85 (25%) in ωB97M(2) and 0.32 (9.4%) in CCSD(T). On the 3 that burn ligands, the mean absolute error was 1.68 eV (2.7% of the mean size) in ωB97M-V, 1.68 (2.7%) in ωB97M(2) and 0.32 (2.1%) in CCSD(T) (on the 1 that gave a value). No scored case had Rh or Ir.", "enthalpy_at_25_°C_eV": {"CCSD(T)": -1.09, "ωB97M-V": -1.24, "ωB97M(2)": -0.84}}}, "doses": [{"dose": "NbH3Cp2", "sum": "NbH3Cp2(g) + 4 Si* → NbSi2(s) + 2 cyclo[CH(Si)CHCHCHCH]* + 3/2 H2(g)", "steps": [{"step": "NbH3Cp2(g) → NbH3Cp2*", "rev-vdW-DF2": [-1.51, 0.0, 3.7, 3.7, 3.7], "r²SCAN+rVV10": [-1.64, 0.0, 3.7, 3.7, 3.7], "optB88-vdW": [-1.54, 0.0, 3.7, 3.7, 3.7], "RPBE": [-0.16, 0.0, 0.2, 0.1, 0.1]}, {"step": "NbH3Cp2* → NbH3(Cp)* + (Cp)*", "rev-vdW-DF2": [-1.43, 0.37, 8.8, 9.3, 9.7], "r²SCAN+rVV10": [-1.52, 0.46, 7.9, 8.6, 9.1], "optB88-vdW": [-1.28, 0.44, 8.1, 8.8, 9.3], "RPBE": [-1.0, 0.71, 5.1, 6.3, 7.2], "bonds_at_the_saddle": "Nb–C 2.73 Å", "log10_prefactor": 12.6}, {"step": "NbH3(Cp)* → NbH2(Cp)* + H*", "rev-vdW-DF2": [-0.58, 0.31, 10.4, 10.9, 11.3], "r²SCAN+rVV10": [-0.65, 0.33, 10.1, 10.7, 11.1], "optB88-vdW": [-0.59, 0.31, 10.4, 10.9, 11.3], "RPBE": [-0.6, 0.29, 10.5, 11.0, 11.4], "bonds_at_the_saddle": "Nb–H 2.59 Å", "log10_prefactor": 13.6}, {"step": "NbH2(Cp)* → NbH(Cp)* + H*", "rev-vdW-DF2": [-0.22, 0.25, 10.7, 11.2, 11.5], "r²SCAN+rVV10": [-0.32, 0.14, 12.0, 12.2, 12.4], "optB88-vdW": [-0.18, 0.28, 10.4, 10.9, 11.3], "RPBE": [-0.41, 0.07, 12.7, 12.8, 12.8], "bonds_at_the_saddle": "Nb–H 2.45 Å", "log10_prefactor": 13.4}, {"step": "NbH(Cp)* → Nb(Cp)* + H*", "rev-vdW-DF2": [-0.06, 0.54, 8.1, 9.1, 9.7], "r²SCAN+rVV10": [-0.1, 0.59, 7.6, 8.6, 9.3], "optB88-vdW": [-0.03, 0.56, 7.9, 8.8, 9.5], "RPBE": [-0.1, 0.51, 8.4, 9.3, 9.9], "bonds_at_the_saddle": "Nb–H 2.56 Å", "log10_prefactor": 13.8}, {"step": "Nb(Cp)* → Nb(cyclo[CCHCHCHCH])* + H*", "rev-vdW-DF2": [0.16, 1.55, -2.4, 0.1, 2.0], "r²SCAN+rVV10": [0.12, 1.67, -3.8, -1.0, 1.0], "optB88-vdW": [0.2, 1.66, -3.7, -0.9, 1.1], "RPBE": [0.36, 1.77, -4.8, -1.8, 0.3], "bonds_at_the_saddle": "C–H 1.71 Å", "log10_prefactor": 13.8}, {"step": "Nb(cyclo[CCHCHCHCH])* → Nb* + cyclo[CCHCHCHCH]*", "note": "Its top is the highest of several saddles.", "rev-vdW-DF2": [1.46, 2.76, -15.9, -10.8, -7.2], "r²SCAN+rVV10": [1.2, 2.89, -17.2, -11.9, -8.2], "optB88-vdW": [1.45, 2.73, -15.5, -10.5, -7.0], "RPBE": [1.72, 2.91, -17.4, -12.1, -8.3], "bonds_at_the_saddle": "Nb–C 3.70 Å", "log10_prefactor": 13.5}, {"step": "cyclo[CCHCHCHCH]* + H* → (Cp)*", "rev-vdW-DF2": [0.51, 1.48, -0.8, 1.9, 3.8], "r²SCAN+rVV10": [0.63, 1.65, -2.6, 0.4, 2.6], "optB88-vdW": [0.46, 1.45, -0.5, 2.2, 4.0], "RPBE": [0.25, 1.1, 3.2, 5.2, 6.6], "bonds_at_the_saddle": "C–H 1.53 Å", "log10_prefactor": 14.9}, {"step": "(Cp)* + Si* → cyclo[CH(Si)CHCHCHCH]*", "times": "2", "rev-vdW-DF2": [-0.25, 4.9, 6.3, 7.3], "r²SCAN+rVV10": [-0.17, 0.96, 2.9, 4.7, 5.9], "optB88-vdW": [-0.15, 0.86, 4.0, 5.6, 6.7], "RPBE": [-0.12, 0.98, 2.7, 4.5, 5.8], "bonds_at_the_saddle": "Si–C 2.34 Å", "log10_prefactor": 13.2}, {"step": "2 H* → H2*", "times": "3/2", "note": "Its top is the highest of several saddles.", "rev-vdW-DF2": [0.68, 1.35, -0.7, 1.9, 3.7], "r²SCAN+rVV10": [1.51, -2.5, 0.4, 2.5], "optB88-vdW": [0.68, 1.31, -0.3, 2.2, 4.0], "RPBE": [0.61, 1.27, 0.1, 2.6, 4.3], "bonds_at_the_saddle": "H–H 0.77 Å", "log10_prefactor": 13.7}, {"step": "H2* → H2(g)", "times": "3/2", "rev-vdW-DF2": [0.23, 0.23, 13.0, 13.1, 13.1], "r²SCAN+rVV10": [0.3, 0.3, 12.4, 12.8, 13.1], "optB88-vdW": [0.16, 0.16, 13.0, 13.1, 13.1], "RPBE": [0.02, 0.02, 13.0, 13.1, 13.1], "log10_prefactor": 15.1}, {"step": "Nb* → Nb(s)", "reaction_energy_eV": {"rev-vdW-DF2": -0.3, "r²SCAN+rVV10": 0.05, "optB88-vdW": -0.34, "RPBE": -0.16}}, {"step": "1/2 Nb(s) + Si* → 1/2 NbSi2(s)", "times": "2", "reaction_energy_eV": {"rev-vdW-DF2": -0.68, "optB88-vdW": -0.56, "RPBE": -0.66}}]}, {"dose": "SiH4", "sum": "2 cyclo[CH(Si)CHCHCHCH]* + 4 SiH4(g) → 2 cyclo[CH(SiH3)CHCHCHCH](g) + 5 H2(g) + 4 Si*", "steps": [{"step": "SiH4(g) → SiH4*", "times": "4", "rev-vdW-DF2": [-0.85, 0.0, 5.2, 5.1, 5.1], "r²SCAN+rVV10": [-0.91, 0.0, 5.2, 5.1, 5.1], "optB88-vdW": [-0.69, 0.0, 5.2, 5.1, 5.1], "RPBE": [-0.22, 0.0, 4.1, 3.8, 3.6]}, {"step": "SiH4* → SiH3* + H*", "times": "4", "rev-vdW-DF2": [-0.51, 0.03, 13.0, 13.1, 13.1], "r²SCAN+rVV10": [-0.61, 0.04, 13.0, 13.1, 13.1], "optB88-vdW": [-0.59, 0.05, 13.0, 13.0, 13.1], "RPBE": [-0.5, 0.04, 13.0, 13.1, 13.1], "bonds_at_the_saddle": "Si–H 1.98 Å", "log10_prefactor": 13.3}, {"step": "SiH3* → SiH2* + H*", "times": "4", "rev-vdW-DF2": [-0.4, 0.15, 12.4, 12.5, 12.6], "r²SCAN+rVV10": [-0.42, 0.2, 11.9, 12.1, 12.3], "optB88-vdW": [-0.23, 0.34, 10.4, 10.9, 11.2], "RPBE": [-0.38, 0.17, 12.2, 12.3, 12.5], "bonds_at_the_saddle": "Si–H 2.27 Å", "log10_prefactor": 13.9}, {"step": "SiH2* → SiH* + H*", "times": "4", "rev-vdW-DF2": [-0.38, 0.03, 13.0, 13.1, 13.1], "r²SCAN+rVV10": [-0.47, 0.01, 13.0, 13.1, 13.1], "optB88-vdW": [-0.39, 0.04, 13.0, 13.1, 13.1], "RPBE": [-0.31, 0.08, 12.7, 12.8, 12.8], "bonds_at_the_saddle": "Si–H 1.97 Å", "log10_prefactor": 13.3}, {"step": "SiH* → Si* + H*", "times": "4", "rev-vdW-DF2": [0.01, 0.75, 6.1, 7.4, 8.3], "r²SCAN+rVV10": [0.0, 0.91, 4.4, 6.0, 7.1], "optB88-vdW": [-0.05, 0.79, 5.7, 7.1, 8.1], "RPBE": [0.01, 0.77, 5.9, 7.2, 8.2], "bonds_at_the_saddle": "Si–H 1.95 Å", "log10_prefactor": 14.0}, {"step": "cyclo[CH(Si)CHCHCHCH]* + H* → cyclo[CH(SiH)CHCHCHCH]*", "times": "2", "rev-vdW-DF2": [0.36, 0.38, 9.0, 9.8, 10.3], "r²SCAN+rVV10": [0.42, 0.45, 8.4, 9.2, 9.8], "optB88-vdW": [0.36, 0.39, 9.0, 9.7, 10.2], "RPBE": [0.37, 0.39, 8.9, 9.7, 10.2], "bonds_at_the_saddle": "Si–H 1.97 Å", "log10_prefactor": 13.1}, {"step": "cyclo[CH(SiH)CHCHCHCH]* + H* → cyclo[CH(SiH2)CHCHCHCH]*", "times": "2", "rev-vdW-DF2": [-0.01, 0.74, 5.5, 6.8, 7.8], "r²SCAN+rVV10": [-0.05, 0.72, 5.7, 7.0, 8.0], "optB88-vdW": [-0.08, 0.76, 5.3, 6.7, 7.7], "RPBE": [0.1, 0.89, 3.9, 5.6, 6.7], "bonds_at_the_saddle": "Si–H 2.08 Å", "log10_prefactor": 13.4}, {"step": "cyclo[CH(SiH2)CHCHCHCH]* + H* → cyclo[CH(SiH3)CHCHCHCH]*", "times": "2", "rev-vdW-DF2": [0.31, 0.36, 9.5, 10.2, 10.7], "r²SCAN+rVV10": [0.34, 0.4, 9.1, 9.9, 10.4], "optB88-vdW": [0.32, 0.39, 9.3, 10.0, 10.4], "RPBE": [0.31, 0.36, 9.5, 10.2, 10.7], "bonds_at_the_saddle": "Si–H 2.04 Å", "log10_prefactor": 13.4}, {"step": "cyclo[CH(SiH3)CHCHCHCH]* → cyclo[CH(SiH3)CHCHCHCH](g)", "times": "2", "rev-vdW-DF2": [2.17, 2.17, -3.0, 1.1, 3.9], "r²SCAN+rVV10": [2.38, 2.38, -5.1, -0.7, 2.3], "optB88-vdW": [1.94, 1.94, -0.5, 3.1, 5.6], "RPBE": [0.56, 0.56, 13.0, 13.1, 13.1], "log10_prefactor": 20.2}, {"step": "2 H* → H2*", "times": "5", "values": "as above"}, {"step": "H2* → H2(g)", "times": "5", "values": "as above"}]}]}, "competing_reactions": {"fastest_steps_of_each_reactant_and_ligand": {"NbH3Cp2*": [{"step": "NbH3Cp2* → NbH3(cyclo[CCHCHCHCH])(Cp)* + H*", "rev-vdW-DF2": [-0.82, 0.33, 11.1, 11.4, 11.6], "r²SCAN+rVV10": [-0.92, 0.46, 9.6, 10.1, 10.6], "optB88-vdW": [-0.66, 0.48, 9.4, 10.0, 10.4], "RPBE": [-0.31, 0.83, 5.7, 7.0, 7.8], "bonds_at_the_saddle": "C–H 1.44 Å", "log10_prefactor": 14.2}, {"step": "NbH3Cp2* → NbH2Cp2* + H*", "rev-vdW-DF2": [-1.08, 0.28, 10.2, 10.6, 10.8], "r²SCAN+rVV10": [-1.2, 0.25, 10.6, 10.9, 11.1], "optB88-vdW": [-1.03, 0.42, 8.8, 9.4, 9.9], "RPBE": [-0.94, 4.9, 6.2, 7.2], "bonds_at_the_saddle": "Nb–H 2.72 Å", "log10_prefactor": 13.1}, {"step": "NbH3Cp2* → NbH3(Cp)* + (Cp)*", "values": "as above"}, {"step": "NbH3Cp2* → NbH3Cp2(g)", "rev-vdW-DF2": [1.51, 1.51, 2.1, 4.8, 6.6], "r²SCAN+rVV10": [1.64, 1.64, 0.6, 3.5, 5.6], "optB88-vdW": [1.54, 1.54, 1.7, 4.4, 6.3], "RPBE": [0.16, 0.16, 13.0, 13.1, 13.1], "log10_prefactor": 18.0}], "SiH4*": [{"step": "SiH4* → SiH3* + H*", "values": "as above"}, {"step": "SiH4* → SiH4(g)", "rev-vdW-DF2": [0.85, 0.85, 7.3, 8.8, 9.9], "r²SCAN+rVV10": [0.91, 0.91, 6.7, 8.3, 9.4], "optB88-vdW": [0.69, 0.69, 9.1, 10.3, 11.1], "RPBE": [0.22, 0.22, 13.0, 13.1, 13.1], "log10_prefactor": 16.3}], "(Cp)*": [{"step": "(Cp)* → cyclo[CCHCHCHCH]* + H*", "rev-vdW-DF2": [-0.51, 0.97, 4.5, 6.1, 7.2], "r²SCAN+rVV10": [-0.63, 1.01, 4.1, 5.7, 6.9], "optB88-vdW": [-0.46, 0.99, 4.3, 5.9, 7.1], "RPBE": [-0.25, 0.86, 5.7, 7.1, 8.1], "bonds_at_the_saddle": "C–H 1.53 Å", "log10_prefactor": 14.6}, {"step": "(Cp)* → CHCHCHCHCH*", "rev-vdW-DF2": [-0.32, 1.23, 0.1, 2.3, 3.8], "r²SCAN+rVV10": [-0.26, 1.27, -0.3, 1.9, 3.5], "optB88-vdW": [-0.27, 1.32, -0.9, 1.5, 3.1], "RPBE": [0.07, 1.54, -3.2, -0.4, 1.5], "bonds_at_the_saddle": "C–C 2.03 Å", "log10_prefactor": 13.1}]}, "the_precursor_alone": {"about": "One dose and purge of the precursor on the clean face at 400 °C, in rev-vdW-DF2's simulation.", "gases_given_off_less_taken_up_per_nm2": {"H2(g)": 5.9, "NbH3Cp2(g)": -1.9, "C2H2(g)": 0.31, "CpH(g)": 0.015, "SiH4(g)": 0.0076}, "left_on_each_nm2": {"Nb(cyclo[CCHCHCHCH])*": 1.9, "Si*": 1.5, "CHCHCHCC*": 0.96, "CCC*": 0.66, "cyclo[CH(Si)CHCHCHCH]*": 0.27, "cyclo[CCCHCHCH]*": 0.085}, "one_of_its_routes": "NbH3Cp2(g) → Nb(cyclo[CCHCHCHCH])* + CHCHCHCC* + 3 H2(g)", "steps": [{"step": "NbH3Cp2(g) → NbH3Cp2*", "values": "as above"}, {"step": "NbH3Cp2* → NbH3(cyclo[CCHCHCHCH])(Cp)* + H*", "values": "as above"}, {"step": "NbH3(cyclo[CCHCHCHCH])(Cp)* → NbH3(Cp)* + cyclo[CCHCHCHCH]*", "rev-vdW-DF2": [-1.11, 1.2, 1.2, 3.5, 5.1], "r²SCAN+rVV10": [-1.24, 1.38, -0.6, 2.0, 3.8], "optB88-vdW": [-1.07, 1.13, 2.1, 4.2, 5.7], "RPBE": [-0.93, 0.94, 4.1, 5.9, 7.1], "bonds_at_the_saddle": "Nb–C 3.06 Å", "log10_prefactor": 14.1}, {"step": "NbH3(Cp)* → NbH2(Cp)* + H*", "values": "as above"}, {"step": "NbH2(Cp)* → NbH(Cp)* + H*", "values": "as above"}, {"step": "NbH(Cp)* → Nb(Cp)* + H*", "values": "as above"}, {"step": "Nb(Cp)* → Nb(cyclo[CCHCHCHCH])* + H*", "values": "as above"}, {"step": "cyclo[CCHCHCHCH]* → cyclo[CCCHCHCH]* + H*", "rev-vdW-DF2": [-0.41, 1.01, 4.5, 6.0, 7.1], "r²SCAN+rVV10": [-0.51, 1.19, 2.6, 4.5, 5.8], "optB88-vdW": [-0.38, 1.08, 3.8, 5.5, 6.6], "RPBE": [-0.28, 1.09, 3.7, 5.3, 6.6], "bonds_at_the_saddle": "C–H 1.56 Å", "log10_prefactor": 15.0}, {"step": "cyclo[CCCHCHCH]* → CHCHCHCC*", "rev-vdW-DF2": [-0.07, 1.82, -4.8, -1.5, 0.8], "r²SCAN+rVV10": [0.08, 2.07, -7.4, -3.7, -1.0], "optB88-vdW": [-0.06, 1.74, -3.9, -0.8, 1.4], "RPBE": [0.18, 1.68, -3.2, -0.2, 1.9], "bonds_at_the_saddle": "C–C 2.32 Å", "log10_prefactor": 14.5}, {"step": "2 H* → H2*", "times": "3", "values": "as above"}, {"step": "H2* → H2(g)", "times": "3", "values": "as above"}]}, "by_thermodynamics": {"about": "Each reactant's most favourable overall reaction by itself or with the film, whatever its rate, among the calculated solids and this network's gases, by rev-vdW-DF2's free energy at 300 °C.", "NbH3Cp2": {"reaction": "3 NbSi2(s) + NbH3Cp2(g) → 4 NbC(s) + 6 SiC(s) + 13/2 H2(g)", "electronic energy, and free energy at 200, 300 and 400 °C with each gas at 1 bar, in eV": {"rev-vdW-DF2": [-4.3, -8.29, -8.86, -9.45], "r²SCAN+rVV10": [-4.55, -8.54, -9.11, -9.7], "optB88-vdW": [-5.25, -9.25, -9.82, -10.4], "RPBE": [-0.96, -4.95, -5.52, -6.11]}, "agreement": "The functionals agree on the sign at 300 °C, where they differ by up to 4.30 eV, or 52% of its mean size."}, "SiH4": {"reaction": "SiH4(g) → Si(s) + 2 H2(g)", "electronic energy, and free energy at 200, 300 and 400 °C with each gas at 1 bar, in eV": {"rev-vdW-DF2": [-0.24, -0.74, -0.84, -0.94], "r²SCAN+rVV10": [-0.18, -0.69, -0.88], "optB88-vdW": [-0.2, -0.7, -0.8, -0.9], "RPBE": [0.0, -0.51, -0.6, -0.7]}}}, "decomposition_in_the_gas": {"method": "Single points in Gaussian bases in our DFT code, on PBE0-D3(BJ) structures, for the single steps that a search with the learned potential OrbMol-v2 found likeliest. Saddles have transition-state theory's rates, and bonds that break without one a ceiling, from rejoining at every collision. The rates are for 10 Pa of the vapour in 100 Pa of N2, and are forward ones alone, so less is lost where the products rejoin. Surfaces, chains and routes of several steps aren't counted, and can be far faster. Against 5 measured rates of silanes' and aluminium alkyls' eliminations at high pressure, the rates were off by a mean factor of 18.1 in ωB97M-V, 19.8 in PBE0-D3(BJ) and 86.0 in r²SCAN-D4. As free-energy barriers, in ωB97M-V, 8 differences between them of over 0.2 eV (0.68 on average) were 29% off, and 100% had the right sign. So ωB97M-V missed our pass mark (tenfold, with differences under 50% off and 85% right in sign). No transition metal's rate was checked, nor the slowing at low pressure. These rates aren't in the simulation.", "NbH3Cp2": {"fastest_at_400_°C": "NbH3Cp2 → NbHCp2 + H2", "doubts": ["Some of these results are doubtful; see the notes after them."], "log10 of a ceiling on the calculated channels' forward rate per second at 200, 300 and 400 °C": {"ωB97M-V": [6.1, 6.6, 6.7], "PBE0-D3(BJ)": [5.9, 6.5, 6.7], "r²SCAN-D4": [5.9, 6.5, 6.7], "ωB97M(2)": [5.7, 6.4, 6.7], "CCSD(T)": [5.7, 6.4, 6.7]}, "notes_on_the_results": {"doubts": ["The fastest channel, NbH3Cp2 → NbHCp2 + H2, needs a change of spin, so its real rate may be lower by many powers of ten."]}}, "SiH4": {"fastest_at_400_°C": "SiH4 → SiH2 + H2", "doubts": ["This molecule is one of the check's. At 837 °C and high pressure, ωB97M-V's rate for single molecules is 7.4 times too slow."], "log10 of the calculated channels' forward rate per second at 200, 300 and 400 °C": {"ωB97M-V": [-13.9, -9.4, -6.3], "PBE0-D3(BJ)": [-14.8, -10.2, -6.9], "r²SCAN-D4": [-15.2, -10.5, -7.2], "ωB97M(2)": [-14.9, -10.2, -7.0], "CCSD(T)": [-14.4, -9.8, -6.7]}}}}, "simulated_growth": {"about": "Simulated every 25 °C. Growth is the metal's atoms a nm² in the last cycle, and counts from 0.15. It's unlimited, as in chemical vapour deposition, if it's over 30 or if a dose of the precursor by itself still deposits over a quarter as much after 200 to 1,900 s of it, on the shared steps, which lack any traps or routes that this cycle's add. That deposit may then still be changing, by tenfold or more. What one reactant deposits otherwise is named at about that share, and etching is a net loss of the metal. Such rates assume an endless supply of gas. Self-limited growth needn't be saturated, since the cycle may clear the residues that stop a reactant by itself. A window is where growth is self-limited, the metal's share of the deposit is within 9 at.% of the film's, the precursor doesn't go on depositing with its residues, and no foreign solid is named. One is named only if it's favoured at the end of every dose (in unlimited growth, of the precursor's), among the elements and the incomplete set of compounds, nearly all binary, that were calculated. The face also has to hold over one atom a nm² of each of its foreign elements, even if only in whole ligands, so a solid may be favoured within a window too. Of several, the one that gains most for each of its atoms is named, though another may be more stable. All four functionals put every checked deposition from a halide, a carbonyl or RuO4 too far uphill, by about half of its enthalpy's mean size, so a lack of growth, or etching, may be false even where they agree.", "doubt": "The precursor's carbon has no sink in the model's main runs, so any that stays shuts the face, and limits the growth by assumption. A lack of deposition by the precursor alone, or a window's upper end, is therefore no sign that it's stable. In the other limit, if its carbon can also become graphite with no barrier, which may be too easy, the precursor alone first goes on depositing at 625 °C in rev-vdW-DF2. Only bare C atoms and chains become graphite, so any other fragments can jam the face, and delay that by over 100 K. Near or below the simulated amounts of Nb(Cp)* and Si*, DFT's layers rebuild the face or react, so their saturation is unsure, and a real face may go on reacting.", "rev-vdW-DF2": {"outcomes": {"50 to 125 °C": "no growth of NbSi2", "150 to 650 °C": "no growth of NbSi2, with solid SiC favoured"}, "°C": [100, 150, 200, 250, 300, 350, 400], "Nb in a cycle": [0, 0, 0, 0, 0, 0, 0], "Si in a cycle": [0, 0, 0, 0, 0, 0, 0], "Nb from the precursor alone, with no sink for its carbon": [0, 0, 0, 0, 0, 0, 0], "Nb from the precursor alone, if its residues can form solids, and its carbon graphite, with no barrier": [0, 0, 0, 0, 0, 0, 0], "still_changing_in_the_last_cycle": "575 to 600 °C", "C left in broken ligands by its first dose": [13, 13, 13, 16, 20, 20, 18], "at_400_°C_where_the_cycles_give_no_growth": {"left_on_each_nm2": {"Si*": 16, "Nb(cyclo[CCHCHCHCH])*": 2.3, "CCC*": 2.0, "CCHCHC*": 0.1}, "most_limiting_step": "Nb(cyclo[CCHCHCHCH])* → Nb* + cyclo[CCHCHCHCH]*, in the dose and purge of SiH4. Its barrier on the bare face is 2.76 eV. Made ten times faster both ways, it raises the growth a few cycles later from 3.1e-06 to 3.1e-05, the most of 23 tried that pile up no residue. Over the last 20 of 200 more cycles the mean growth is 3e-05 with that haste, and 3.1e-06 without. It makes a bare adatom, which real growth may not need."}}, "r²SCAN+rVV10": {"outcomes": {"50 to 150 °C": "no growth of NbSi2", "175 to 650 °C": "no growth of NbSi2, with solid SiC favoured"}, "°C": [100, 150, 200, 250, 300, 350, 400], "Nb in a cycle": [0, 0, 0, 0, 0, 0, 0], "Si in a cycle": [0, 0, 0, 0, 0, 0, 0], "Nb from the precursor alone, with no sink for its carbon": [0, 0, 0, 0, 0, 0, 0], "Nb from the precursor alone, if its residues can form solids, and its carbon graphite, with no barrier": [0, 0, 0, 0, 0, 0, 0], "still_changing_in_the_last_cycle": "600 to 625 °C", "C left in broken ligands by its first dose": [14, 13, 13, 13, 18, 23, 21], "at_400_°C_where_the_cycles_give_no_growth": {"left_on_each_nm2": {"Si*": 16, "Nb(cyclo[CCHCHCHCH])*": 2.6, "CCC*": 1.4, "cyclo[CCCHCHCH]*": 0.17}, "most_limiting_step": "Nb(cyclo[CCHCHCHCH])* → Nb* + cyclo[CCHCHCHCH]*, in the dose and purge of SiH4. Its barrier on the bare face is 2.89 eV. Made ten times faster both ways, it raises the growth a few cycles later from 3.7e-07 to 3.7e-06, the most of 34 tried that pile up no residue. Over the last 20 of 200 more cycles the mean growth is 3.7e-06 with that haste, and 3.7e-07 without. It makes a bare adatom, which real growth may not need."}}, "optB88-vdW": {"outcomes": {"50 to 100 °C": "no growth of NbSi2", "125 to 650 °C": "no growth of NbSi2, with solid SiC favoured"}, "°C": [100, 150, 200, 250, 300, 350, 400], "Nb in a cycle": [0, 0, 0, 0, 0, 0, 0], "Si in a cycle": [0, 0, 0, 0, 0, 0, 0], "Nb from the precursor alone, with no sink for its carbon": [0, 0, 0, 0, 0, 0, 0], "Nb from the precursor alone, if its residues can form solids, and its carbon graphite, with no barrier": [0, 0, 0, 0, 0, 0, 0], "still_changing_in_the_last_cycle": "550 to 575 °C", "C left in broken ligands by its first dose": [13, 12, 11, 10, 14, 17, 16], "at_400_°C_where_the_cycles_give_no_growth": {"left_on_each_nm2": {"Si*": 16, "CCC*": 2.3, "Nb(cyclo[CCHCHCHCH])*": 2.2}, "most_limiting_step": "The face is still slowly filling with C, of which the doses remove less than they bring."}}, "RPBE": {"outcomes": {"50 to 500 °C": "no growth of NbSi2", "525 to 650 °C": "no growth of NbSi2, with solid SiC favoured"}, "°C": [100, 150, 200, 250, 300, 350, 400], "Nb in a cycle": [0, 0, 0, 0, 0, 0, 0], "Si in a cycle": [0, 0, 0, 0, 0, 0, 0], "Nb from the precursor alone, with no sink for its carbon": [0, 0, 0, 0, 0, 0, 0], "Nb from the precursor alone, if its residues can form solids, and its carbon graphite, with no barrier": [0, 0, 0, 0, 0, 0, 0], "C left in broken ligands by its first dose": [0, 0, 0, 0, 0, 0, 0], "at_400_°C_where_the_cycles_give_no_growth": {"left_on_each_nm2": {"Si*": 16}}}, "rev-vdW-DF2, if every adsorbate crowds every other": {"50 to 150 °C": "no growth of NbSi2", "175 to 575 °C": "no growth of NbSi2, with solid SiC favoured", "600 to 650 °C": "no growth of NbSi2"}}, "one_simulated_cycle": {"about": "Cycle 100 of rev-vdW-DF2's simulation at 400 °C, on each nm². Only the largest amounts are given.", "doses": [{"dose": "NbH3Cp2", "gases_given_off_less_taken_up": {}, "left_after_its_purge": {"Si*": 16, "Nb(cyclo[CCHCHCHCH])*": 2.3, "CCC*": 2.0, "CCHCHC*": 0.1}, "change_in_solids": {}}, {"dose": "SiH4", "gases_given_off_less_taken_up": {}, "left_after_its_purge": {"Si*": 16, "Nb(cyclo[CCHCHCHCH])*": 2.3, "CCC*": 2.0, "CCHCHC*": 0.1}, "change_in_solids": {}}]}, "simulated_window_up_to_400_°C": {"rev-vdW-DF2": "none", "r²SCAN+rVV10": "none", "optB88-vdW": "none", "RPBE": "none", "agreement": "No functional has one.", "rev-vdW-DF2, if every adsorbate crowds every other": "none"}}